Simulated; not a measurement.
{"formula": "Ta2O5", "space_group": "C2/c", "property": "point defect", "of": {"defect": "La on Ta's site"}, "method": {"name": "DD-RSH-CAM supercell at one k-point, with the atoms relaxed from where r²SCAN left them after a search in PBEsol, and corrected for its size, with r²SCAN's changes of energy in a larger supercell of 168 atoms", "program": "VASP 6.6.1, with our DFT code for the band gap and the permittivities, and pydefect 0.10.1 for the correction", "known_error": "This sort of defect wasn't checked systematically, but donors' levels deeper than 0.1 eV were 0.4 eV from measured ones on average, and anion vacancies' 0.2 eV; those tests had no larger supercell and no relaxation in the hybrid. This method failed a later check on impurities of many sorts, though it would have passed without the cases in Ge. It missed 6 of 24 measured levels, and we allowed at most a fifth. With each missed one put at a band edge, it was off by 19% of the gap on average, and a guess of mid-gap by 28%. That leaves out 82 more, which it hadn't settled or hadn't been run for. Of the 17 in hosts other than Ge it missed 3, and was off by 14%, against that guess's 25%."}, "notes": ["Charges from +4 to −2 were calculated, in a supercell of 70 atoms whose images lie 9.7 Å apart. There, at one mean-value k-point, away from Γ, VASP relaxed 85 defect structures with PBEsol, and then, with r²SCAN, the best at each charge that the defect held. A relaxation stops, often at its first step in the second functional, once it is predicted to gain under 4 meV more in the first or 8 meV in the second, and that gain is counted. One that runs out of steps may have up to 50 meV left. The size correction (after Kumagai and Oba) uses a static permittivity of 20 to 47 by axis.", "The remaining notes are on the crystal's structure and ground state.", "In a wide-gap oxide of Ti, V, Nb, Ta, Mo or W, the gap in r²SCAN is typically 0 to 15% below the measured edge of absorption, by our tests."], "caution": "Some of these results are doubtful; see the notes after them.", "values": {"host_band_gap_eV": 5.71, "stable_charges": null, "transition_levels": [{"charges": "+4/+3", "above_valence_band_eV": null, "below_conduction_band_eV": null}, {"charges": "+3/+2", "above_valence_band_eV": null, "below_conduction_band_eV": null}, {"charges": "+2/0", "above_valence_band_eV": 1.92, "below_conduction_band_eV": 3.79}, {"charges": "0/-2", "above_valence_band_eV": 2.33, "below_conduction_band_eV": 3.37}]}, "structure": {"cell": {"a": 12.82, "b": 4.867, "c": 5.534, "beta": 103.83}, "sites": [["Ta", "8f", 0.1403, 0.2463, 0.2653], ["O", "4e", 0, 0.1032, 0.25], ["O", "8f", 0.1103, 0.4452, 0.975], ["O", "8f", 0.2049, 0.0707, 0.6276]], "relaxed_in": "r²SCAN", "starting_structure": "a calculated one from the Open Quantum Materials Database"}, "ground_state": {"method": "r²SCAN", "program": "our DFT code", "energy_above_hull_meV_per_atom": 0, "magnetic_order": "none"}, "notes_on_the_results": {"notes": ["VASP then relaxed the perfect cell and eight of the defect's structures in DD-RSH-CAM, on the same lattice. The perfect cell's atoms moved by up to 0.07 Å, which gained 0.40 eV, and the defect's structures were given the same moves beforehand. The valence-band top is the perfect cell's highest level, moved by r²SCAN's step from its k-point to the true top. The gap of 5.71 eV is DD-RSH-CAM's by our DFT code on r²SCAN's structure, plus the 0.03 eV by which relaxing widened it at the cell's k-point. These values leave out spin–orbit coupling, which narrows the ground state's gap by 0.04 eV. DD-RSH-CAM's share of exact exchange falls from 100% at short range to 20% at long range, which is the inverse of the crystal's electronic permittivity, and is half way between at 0.3 Å. Where a band edge is made of d levels whose shell isn't full, DD-RSH-CAM's gap can be far too wide: by 1 to 3 eV in the monoxides from MnO to NiO (Liu et al., 2020, J. Phys.: Condens. Matter 32, 015502). In our tests it is 0.7 eV too wide in TiO₂, whose shell is empty, and in LiCoO₂, whose cobalt has no moment, it is 6.5 eV where HSE06 gives 4.2.", "The study in r²SCAN has these doubts. At a charge of +4 the last two holes are bound hardly more deeply, if at all, than a pair that the perfect crystal holds by itself. So they may well be the host's, and that charge isn't counted. Whether a charge more positive than +2 is stable isn't known, since that turns on an energy that this method can't give. The hybrid started only from its structures, so a level beside a charge of +4 isn't settled here either.", "With r²SCAN, VASP also relaxed the states that are stable or nearly so in a larger supercell, of 168 atoms whose images lie 12.8 Å apart, and corrected them likewise. That changed their energies by +0.52 eV at +4, +0.38 eV at +2, +0.12 eV at +1, +0.12 eV at 0, +0.03 eV at −1 and +0.03 eV at −2. DD-RSH-CAM wasn't run in that cell, and its energies at those charges are given the same changes. A still larger cell might move a level by up to as much again, either way.", "At a charge of +1 the larger supercell lowered the energy by 0.13 eV against the nearest other charges', so the first one was relaxed again with r²SCAN, from DD-RSH-CAM's structure. It ended no lower than before, so all of that change is taken to come from the cell's size.", "Not every state passed its checks in the larger supercell: at a charge of +3, a carrier spread further into the band's own states there. So that cell gives no settled energy at a charge of +3. Any figure for that charge is only rough, and takes its change from the nearest states that passed, as +0.45 eV at +3. That leaves the list of stable charges and the levels (+4/+3) and (+3/+2) unsettled.", "At so high a charge as +4, a cell of twice the volume isn't known to be more accurate than the first, so what rests on its change there is less sure.", "As the Fermi level rises through the gap, the defect's charge seems to go from +4 to +3, then +2, then 0, then −2. (+4/+3) isn't settled, and came out 1.28 eV above the valence-band top and 4.43 eV below the conduction-band bottom. (+3/+2) isn't settled, and came out 1.58 eV above the valence-band top and 4.12 eV below the conduction-band bottom. (+2/0) lies 1.92 eV above the valence-band top and 3.79 eV below the conduction-band bottom. It takes more than one electron at once (negative U), and there the charge +1 lies 0.35 eV higher. (0/−2) lies 2.33 eV above the valence-band top and 3.37 eV below the conduction-band bottom. It takes more than one electron at once (negative U), and there the charge −1 lies 0.29 eV higher.", "At a charge of −2, it has 6 O at 2.19 to 2.54 Å, where Ta had 6 O at 1.82 to 2.15 Å. At a charge of 0, it has 6 O at 2.24 to 2.65 Å, where Ta had 6 O at 1.82 to 2.15 Å, and lies 0.4 Å off the site, and one O atom has moved 1.2 Å away from the defect's site, and two O have formed a bond of 1.45 Å. At a charge of +2, it has 5 O at 2.24 to 2.64 Å, where Ta had 6 O at 1.82 to 2.15 Å (of which 1 O is now 3.06 Å away), and lies 0.4 Å off the site, and one O atom has moved 1.9 Å away from the defect's site, and two O have formed a bond of 1.39 Å. At a charge of +3, with one unpaired electron and 79% of the atoms' spin on one O, it has 5 O at 2.23 to 2.70 Å, where Ta had 6 O at 1.82 to 2.15 Å (of which 1 O is now 2.97 Å away), and lies 0.5 Å off the site, and one O atom has moved 2.0 Å away from the defect's site, and two O have formed a bond of 1.39 Å. At a charge of +4, it has 4 O at 2.21 to 2.51 Å, where Ta had 6 O at 1.82 to 2.15 Å (of which 2 O are now 2.77 to 3.01 Å away), and lies 0.6 Å off the site, and 2 O atoms have moved 1.2 to 1.6 Å off their sites, and two O have formed a bond of 1.40 Å.", "The defect's own relaxation in DD-RSH-CAM gained 0.25 eV at +4, 1.23 eV at +3, 0.34 eV at +2, 0.51 eV at +1, 0.07 eV at 0, 0.07 eV at −1 and 0.04 eV at −2.", "The following capture's numbers are only for information, and aren't settled, since one of its two states isn't counted as stable. At a charge of 0 the defect can capture an electron from the conduction-band bottom, which frees 3.08 eV. Its luminescence isn't settled, since with the atoms held the charge of −1 didn't stay on the defect, so these numbers are only for information. The atoms then move, by 9.1 amu^½ Å in mass-weighted distance, and give 2.80 eV to phonons, so the emission peaks at 0.29 eV. Of that relaxation, 0.19 eV is the correction for the cell's size, mostly for the ions' polarisation beyond it. The motion and its forces are only those within the cell. By the forces that set off that motion, the phonons' mean energy is 10 meV, and so the Huang–Rhys factor is 276. That makes the band 0.40 eV wide at half its height in the cold, and 0.90 eV at 300 K. The two states' parabolas cross 0.01 eV up, which is the classical barrier to capture without light. Any error in DD-RSH-CAM's gap passes into these energies. This capture is at the level (0/−1), 2.62 eV above the valence-band top and 3.08 eV below the conduction-band bottom. That isn't among the levels above, since the state at a charge of −1 seems to miss being stable by 0.29 eV (which isn't settled) where it comes nearest. In that state, with one unpaired electron and 78% of the atoms' spin on one O, it has 6 O at 2.20 to 2.54 Å, where Ta had 6 O at 1.82 to 2.15 Å, and lies 0.3 Å off the site.", "At a charge of 0 at least one starting structure didn't settle, or rearranged the whole cell, and is left out. Where La has a partly filled d or f shell, its levels are less sure, since its starting structures and spins come from semilocal functionals, and a hybrid too can misplace such a shell.", "This La has no valence electron left to give once the defect's charge is −2, so at 0, +2 and +4 the further holes are on the host's atoms. Only the nearest neighbours are listed, so longer bonds may be left out.", "In the study in r²SCAN, the last hole at a charge of +3 is bound hardly more deeply, if at all, than one that traps itself in the perfect crystal, which gains 0.51 eV with its self-interaction avoided. So it may belong or pass to the host, and that charge may not be stable."]}, "run_times": {"this_property": ["Our DFT code, r²SCAN DFPT permittivity and Born charges with their ground state (14 atoms, 60 k-points, further k-points of its own for the field's response): 9 s on 16 vCPUs (Intel Xeon).", "Our DFT code, RPA@r²SCAN dielectric matrix at one q-point with its ground state (14 atoms, 6 k-points, 699 empty bands, 150 eV screening cutoff): 12 s on 16 vCPUs (AMD EPYC).", "Our DFT code, DD-RSH-CAM single point (14 atoms, 36 k-points): 28 s on 16 vCPUs (AMD EPYC).", "Our DFT code, DD-RSH-CAM's screened stand-in single point with band energies (14 atoms, 36 k-points, bands at 7 k-points): 66 s on 16 vCPUs (AMD EPYC).", "Our DFT code, r²SCAN single point (14 atoms, 60 k-points): 4 s on 4 vCPUs (AMD EPYC).", "Our DFT code, HSE06 single point with band energies (14 atoms, 36 k-points, bands at 7 k-points): 61 s on 16 vCPUs (AMD EPYC).", "Our DFT code, r²SCAN single point with band energies (14 atoms, 120 k-points, bands at 4 k-points): 8 s on 4 vCPUs (AMD EPYC).", "Our DFT code, r²SCAN DFPT Γ-point phonons, permittivity and Born charges with their ground state (14 atoms, 60 k-points, further k-points of its own for the field's response): 23 s on 16 vCPUs (AMD EPYC).", "pydefect, finite-size charge corrections, 93 runs: 2 to 5 s each on 4 vCPUs, summing to 3.8 min.", "Its runs, timed or not, include those on the perfect crystal, and the semilocal search for the defect's structures."]}}